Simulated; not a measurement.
{"formula": "Ba3IrO6", "space_group": "C2/m", "property": "electric field gradients and quadrupole couplings", "method": {"name": "r²SCAN", "program": "dft", "known_error": "These runs use the DFT code's usual PAW data, as the ground state did."}, "notes": ["The gradients are for atoms at rest. Vzz is the tensor's principal value of largest size. A coupling is the size of eQVzz/h, for the isotope's tabulated quadrupole moment Q (Stone, IAEA, INDC(NDS)-0833, 2021). A site's number counts its element's sites in the structure's order.", "Spin–orbit coupling is left out, which can move the gradients at and beside Ir. In our tests it moved some heavy elements' by next to nothing, and Bi's in Bi₂Se₃ by over half.", "The gradients are those of the magnetic state, whose order, uneven filling of the orbitals or slight distortion can give a site a gradient or an asymmetry that the structure's symmetry forbids. Where it makes a site's atoms differ, the largest is given. An NQR line leaves out the hyperfine field of that order, which would split it.", "The gradient at Ir depends on how its open d shell is filled, which spin–orbit coupling, left out here, can change. In our tests on four salts of Fe with nearly degenerate d orbitals, the splittings were mostly 1.6 to 3 times too large.", "The remaining notes are on the crystal's structure and ground state.", "With spin–orbit coupling a gap in r²SCAN is usually too narrow, so it needn't be nearer the real one than the gap without.", "The magnetic orders were compared without spin–orbit coupling, which is strong on Ir, and can change which is lowest.", "r²SCAN can choose the wrong magnetic order, or give one to a crystal that really has none."], "caution": "The crystal's structure or ground state is in some doubt; see the notes after the results.", "values": {"sites": {"Ba1": {"Vzz_1e21_V_per_m2": -10.3, "asymmetry": 0.12, "isotope": "137Ba", "quadrupole_coupling_size_MHz": 58.8, "highest_NQR_line_MHz": 29.5}, "Ba2": {"Vzz_1e21_V_per_m2": 7.15, "asymmetry": 0.63, "isotope": "137Ba", "quadrupole_coupling_size_MHz": 40.8, "highest_NQR_line_MHz": 21.7}, "Ir": {"Vzz_1e21_V_per_m2": -1.76, "asymmetry": 0.67, "Vzz_axis": "towards a neighbouring O", "isotope": "191Ir", "quadrupole_coupling_size_MHz": 34.7, "highest_NQR_line_MHz": 18.6}, "O1": {"Vzz_1e21_V_per_m2": 6.67, "asymmetry": 0.23, "isotope": "17O", "quadrupole_coupling_size_MHz": 4.13, "highest_NQR_line_MHz": 1.22}, "O2": {"Vzz_1e21_V_per_m2": 6.61, "asymmetry": 0.22, "isotope": "17O", "quadrupole_coupling_size_MHz": 4.09, "highest_NQR_line_MHz": 1.22}}}, "structure": {"cell": {"a": 10.491, "b": 6.074, "c": 6.325, "beta": 123.43}, "sites": [["Ba", "2a", 0, 0, 0], ["Ba", "4i", 0.2413, 0, 0.727], ["Ir", "2d", 0, 0.5, 0.5], ["O", "4i", 0.2924, 0, 0.2045], ["O", "8j", 0.054, 0.2756, 0.3451]], "relaxed_in": "r²SCAN", "starting_structure": "a calculated one from the Open Quantum Materials Database"}, "ground_state": {"method": "r²SCAN", "program": "dft", "energy_above_hull_meV_per_atom": 0, "magnetic_order": "antiferromagnetic"}, "notes_on_the_results": {"notes": ["By Löwdin's projections in the DFT code, Ir's d orbitals hold 6.51 electrons, and dxy + dx²−y² − (dxz + dyz)/2 − dz² is −0.01, with z along the axis of Vzz. These counts move charge from anions to cations, so they compare only between sites with like neighbours, and to about 0.03 electron. A positive imbalance makes Vzz more positive, but uneven p orbitals, which aren't counted, often outweigh it.", "The gradient at Ir is less sure than the known error says.", "The remaining notes are on the crystal's structure and ground state.", "Without a U, the gap in r²SCAN of a compound with moments on an open d shell can be several times too narrow."]}, "run_times": {"this_property": ["r²SCAN single point with electric field gradients (20 atoms, 108 k-points, spin-polarised): 98 s on 4 vCPUs (Intel Xeon).", "r²SCAN single point (20 atoms, 108 k-points, spin-polarised): 38 s on 16 vCPUs (AMD EPYC).", "Together these used 17 vCPU-minutes."]}}